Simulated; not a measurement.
{"formula": "Y5Ni2Au", "space_group": "I4/mcm", "property": "Bader charges", "method": {"name": "r²SCAN, with Bader's analysis of the density", "program": "our DFT code", "known_error": "In our tests on over 100 crystals, our DFT code's and VASP's mean charges of an element differed by 0.01 e in the median, and by about 0.3 e at most, in perchlorates, where our DFT code's match a calculation with all the electrons."}, "notes": ["A Bader charge is not an oxidation state: in a salt it's usually smaller, and in an alloy it also counts how the atoms share the space.", "Our own script averages the atoms' charges, and gives any maximum of the density on a bond between two like atoms of a non-metal or metalloid to those atoms.", "Electrons between the atoms, as in an electride, count as an atom's unless the density has a maximum there.", "The values leave out spin–orbit coupling."], "caution": "The crystal's structure or ground state is in some doubt; see the notes after the results.", "values": {"mean_charges_e": {"Y": 1.34, "Ni": -2.03, "Au": -2.61}, "mean_basin_volumes_Å3": {"Y": 18.8, "Ni": 26.9, "Au": 39.9}, "electrons_outside_the_atoms_per_formula_unit": 0.05}, "structure": {"cell": {"a": 7.603, "c": 13.032}, "sites": [["Y", "4c", 0, 0, 0], ["Y", "16l", 0.1632, 0.6632, 0.1384], ["Ni", "8h", 0.3752, 0.8752, 0], ["Au", "4a", 0, 0, 0.25]], "relaxed_in": "r²SCAN", "starting_structure": "a calculated one from the Alexandria database"}, "ground_state": {"method": "r²SCAN", "program": "our DFT code", "energy_above_hull_meV_per_atom": 29, "magnetic_order": "ferromagnetic", "kind_of_order_is_decided_in_this_method": false}, "notes_on_the_results": {"notes": ["The density has maxima away from the nuclei, whose 0.05 electrons per formula unit belong to no atom.", "The remaining notes are on the crystal's structure and ground state.", "DFT often gives a metal weak moments that the real one lacks, so this one's may not be real."]}, "run_times": {"this_property": ["Our DFT code, r²SCAN single point with Bader charges (16 atoms, 245 k-points, spin-polarised): 60 s on 16 vCPUs (AMD EPYC)."]}}